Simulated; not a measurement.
{"formula": "SrSnTeO6", "space_group": "P-31c", "property": "relaxed structure and formation energy", "method": {"name": "r²SCAN", "program": "our DFT code", "known_error": "On oxides and halides in our tests, it missed measured formation enthalpies by 0.07 eV per atom and volumes by 1% on average. Its competing phases and elements may have used one too. Put on one zero, their energies agreed within 0.13 meV per atom in nine of ten, but about one magnetic run in fifty ended in another state."}, "notes": ["A learned potential took the relaxation's first steps, and DFT finished it. No distortion of lower symmetry was looked for, except any that an order of spins or orbitals brings, so the crystal may be unstable against one.", "The values with spin–orbit coupling rest on a further run, with no atom moved. All the others leave it out. In our tests on six compounds, our DFT code and VASP differed by 0.01 eV per atom on average in the coupling's effect on the formation energy.", "The hull is built from a list of measured and predicted phases of these elements, in the same method. Most of those were relaxed by a learned potential and then loosely by DFT, which in a few left the potential's cell as it was.", "The gap in r²SCAN is typically 20 to 30% too narrow, by our tests."], "structure": {"cell": {"a": 5.321, "c": 10.72}, "sites": [["Sr", "2b", 0, 0, 0], ["Sn", "2c", "1/3", "2/3", 0.25], ["Te", "2d", "2/3", "1/3", 0.25], ["O", "12i", 0.0188, 0.3851, 0.6473]], "relaxed_in": "r²SCAN", "before_relaxation": {"source": "a calculated one from the Alexandria database", "space_group": "P-31c", "cell": {"a": 5.389, "c": 10.83}, "sites": [["Sr", "2b", 0, 0, 0], ["Sn", "2c", "1/3", "2/3", 0.25], ["Te", "2d", "2/3", "1/3", 0.25], ["O", "12i", 0.0189, 0.3852, 0.6466]]}}, "values": {"formation_energy_eV_per_atom": -1.96, "energy_above_hull_meV_per_atom": 0, "cohesive_energy_eV_per_atom": 4.67, "band_gap_eV": 3.51, "gap_is_direct": false, "least_direct_gap_eV": 3.62, "density_g_per_cm3": 5.43, "volume_Å3_per_atom": 14.6, "magnetic_order": "none", "formation_energy_with_spin_orbit_eV_per_atom": -1.95, "band_gap_with_spin_orbit_eV": 3.51, "least_direct_gap_with_spin_orbit_eV": 3.61, "dimensions_of_bonding": 3, "is_polar": false, "nearest_neighbours_Å": {"Te–O": 1.94, "Sn–O": 2.07, "Sr–O": 2.55}, "neighbours": {"Sr": "6 O at 2.55 Å [SrO₆ octahedron, angles 86 to 94°]", "Sn": "6 O at 2.07 Å [SnO₆ octahedron, angles 77 to 96°]", "Te": "6 O at 1.94 Å [TeO₆ octahedron, angles 83 to 96°]", "O": "1 Te at 1.94 Å, 1 Sn at 2.07 Å (Te–O–Sn 100°) and 1 Sr at 2.55 Å"}, "lowest_mixture_of_other_formulas": [{"formula": "SrTeO4", "space_group": "Pbcn", "share_of_atoms": 0.667, "formation_energy_eV_per_atom": -1.962, "structure_is_from": "the Materials Project"}, {"formula": "SnO2", "space_group": "P4_2/mnm", "share_of_atoms": 0.333, "formation_energy_eV_per_atom": -1.869, "structure_is_from": "the Materials Project"}], "energy_above_that_mixture_meV_per_atom": -29}, "notes_on_the_results": {"notes": ["Through its 6 O, Sr shares corners with 6 Sn and 6 Te. Through its 6 O, Sn shares edges with 3 Te, and corners with 6 Sr. Through its 6 O, Te shares edges with 3 Sn, and corners with 6 Sr.", "The formation energy is relative to fcc Sr (ferromagnetic in r²SCAN, unlike the real metal; the moments lower that metal by about 8 meV per Sr atom), grey Sn, trigonal Te and O₂ molecules.", "Another structure of this formula, one from OQMD in space group P312, lies 1 meV per atom above the crystal, which counts as a tie, and has nearly the same volume.", "No moments survive from a start with parallel spins.", "The band gap is indirect, from a point near k = (0.34, 0.32, 0.48) to Γ. The least direct gap lies at Γ. Here k is in the reciprocal axes of the conventional cell."]}, "run_times": {"relaxation_and_ground_state": ["The learned potential PET-MAD, first guess at the structure, which DFT may not use (18 atoms): 20 s on 4 vCPUs (AMD EPYC).", "Our DFT code, r²SCAN single point, 3 runs (18 atoms): from 12 s (32 k-points) to 19 s (48 k-points, spin-polarised) on 4 vCPUs (AMD EPYC), summing to 48 s.", "Our DFT code, r²SCAN relaxation (18 atoms, 48 k-points, 5 steps): 21 s on 4 vCPUs (AMD EPYC).", "Our DFT code, r²SCAN single point with band energies, 3 runs (18 atoms, 48 k-points): from 10 s (bands at 15 k-points) to 24 s (bands at 36 k-points) on 4 vCPUs (AMD EPYC), summing to 50 s.", "Our DFT code, r²SCAN+SOC single point with band energies (18 atoms, 32 k-points, bands at 10 k-points): 15 s on 16 vCPUs (AMD EPYC).", "Together these used 13 vCPU-minutes."]}}